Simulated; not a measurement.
{"formula": "Sr4Hf3O10", "space_group": "I4/mmm", "property": "point defect", "of": {"defect": "Hf vacancy", "site_is_one_of": [["Hf", "2a", 0, 0, 0], ["Hf", "4e", 0, 0, 0.1424]]}, "method": {"name": "r²SCAN supercell at one k-point, searched from several starting structures in PBEsol, corrected for its size, and set against HSE06's band edges", "program": "VASP 6.6.1, with our DFT code for the band edges and the permittivity, and pydefect 0.10.1 for the correction", "known_error": "This sort of defect wasn't checked systematically, but donors' levels deeper than 0.1 eV were 0.4 eV from measured ones on average, and anion vacancies' 0.6 eV; formation energies were 0.5 eV off for Schottky and Frenkel pairs, nearly all in halides, and a like calculation of neutral oxygen vacancies was 0.8 eV off."}, "notes": ["Charges from +2 to −4 were calculated, in a supercell of 85 atoms whose images lie 9.2 Å apart. There, at one mean-value k-point, away from Γ, VASP relaxed 50 defect structures with PBEsol, and then, with r²SCAN, the best at each charge that the defect held. A relaxation stops, often at its first step in the second functional, once it is predicted to gain under 4 meV more in the first or 8 meV in the second, and that gain is counted. One that runs out of steps may have up to 50 meV left. The size correction (after Kumagai and Oba) uses a static permittivity of 30 to over 200 by axis.", "The band edges are HSE06's, by our DFT code, 5.3 eV apart. Aligned by the mean electrostatic potential, HSE06's valence-band top lies 0.69 eV below r²SCAN's, and its conduction-band bottom 0.34 eV above r²SCAN's, whose gap is 4.26 eV with the supercell's settings. These values leave out spin–orbit coupling, which narrows the ground state's gap by 0.03 eV. Unless it is said below, a deep level stays put while those edges move, so its depth changes by that edge's shift.", "Only the nearest neighbours are listed, so longer bonds may be left out.", "The remaining notes are on the crystal's structure and ground state.", "The gap in r²SCAN is typically 20 to 30% too narrow, by our tests."], "caution": "Some of these results are doubtful; see the notes after them.", "structure": {"cell": {"a": 4.112, "c": 29.121}, "sites": [["Sr", "4e", 0, 0, 0.2957], ["Sr", "4e", 0, 0, 0.4303], ["Hf", "2a", 0, 0, 0], ["Hf", "4e", 0, 0, 0.1424], ["O", "4c", 0, 0.5, 0], ["O", "4e", 0, 0, 0.0708], ["O", "4e", 0, 0, 0.2132], ["O", "8g", 0, 0.5, 0.1409]], "relaxed_in": "r²SCAN", "starting_structure": "a calculated one from the Materials Cloud three-dimensional crystals database, as copied in the data set Massive Atomic Diversity"}, "values": {"stable_charges": null, "transition_levels": null, "formation_energy_with_fermi_level_at_valence_band_top_eV": null, "formation_energy_with_fermi_level_in_mid_gap_eV": null}, "ground_state": {"method": "r²SCAN", "program": "our DFT code", "energy_above_hull_meV_per_atom": 30, "magnetic_order": "none"}, "notes_on_the_results": {"notes": ["The defect's levels aren't settled, since at a charge of 0 a run didn't finish or didn't settle.", "The study goes on without counting those runs of the defect, so none of the numbers below is settled. Started from the distortion around one of the defect's states, the perfect supercell falls by 0.81 eV in PBEsol, and each state's energy may hold a gain of that kind. As the Fermi level rises through the gap, the defect's charge goes from +2 to +1, then 0, then −3, then −4. (+2/+1) lies 0.86 eV above the valence-band top and 4.43 eV below the conduction-band bottom. (+1/0) lies 1.02 eV above the valence-band top and 4.27 eV below the conduction-band bottom. (0/−3) lies 1.17 eV above the valence-band top and 4.11 eV below the conduction-band bottom. It takes more than one electron at once (negative U), and there the charge −1 lies 0.25 eV higher and −2 lies 0.56 eV higher. (−3/−4) lies 1.20 eV above the valence-band top and 4.09 eV below the conduction-band bottom: its hole traps itself on a pair of O that were 2.73 Å apart. That comes from the closed shell's own orbital, counted from the band edge, which avoids the self-interaction that spreads such a carrier. This level moves with that edge, so HSE06's shift is no part of its depth.", "At a charge of −4, its 6 nearest O (at first 2.06 Å away) move about 0.2 Å outwards. At a charge of 0, one O atom nearby moves 1.6 Å, and then has 2 O at 1.48 Å. At a charge of +1, with one unpaired electron and 78% of the atoms' spin on three O, one O atom nearby moves 1.6 Å, and then has 2 O at 1.38 Å. At a charge of +2, one O atom nearby moves 2.0 Å, into the empty site, and then has 2 O at 1.45 Å, while one other O atom moves 1.5 Å, and 4 atoms have between them formed 3 O–O bonds of 1.45 Å. At a charge of −3 the defect has the trapped hole. It is shared by two O, which close from 2.73 to 2.28 Å and hold 55% and 30% of its orbital.", "Formation energy, not settled: −0.53 eV with the Fermi level in mid-gap (3.44 eV at the valence-band top and −11.11 eV at the conduction-band bottom), under the conditions of growth that favour the defect most, with a chemical potential, counted from the element at 0 K, of −10.11 eV for Hf, in equilibrium with O₂ gas at 1000 K and 1 bar, solid SrO from the Materials Project and solid SrHfO₃ from the Materials Project. Under the conditions that favour it least, it costs 9.70 eV more. Where the energy is below zero, the defect would form until it had moved the Fermi level. These energies put the crystal 30 meV per atom above its competing phases of other formulas, which is within the functional's error, so it is taken as level with them, which narrows the chemical potentials' range or fixes them.", "At a charge of 0 the defect can capture an electron from the conduction-band bottom, which frees 3.86 eV. Its luminescence isn't settled, since its levels aren't, so these numbers are only for information. The atoms then move, by 6.5 amu^½ Å in mass-weighted distance, and give 3.60 eV to phonons, so the emission peaks at 0.27 eV. Of that relaxation, 0.43 eV is the correction for the cell's size, mostly for the ions' polarisation beyond it. The motion and its forces are only those within the cell. By the forces that set off that motion, the phonons' mean energy is 60 meV, and so the Huang–Rhys factor is 60. That makes the band 1.09 eV wide at half its height in the cold, and 1.21 eV at 300 K. The two states' parabolas cross 0.00 eV up, which is the classical barrier to capture without light. Any error in HSE06's gap passes into these energies. This capture is at the level (0/−1), 1.43 eV above the valence-band top and 3.86 eV below the conduction-band bottom. That isn't among the levels above, since the state at a charge of −1 misses being stable by 0.25 eV where it comes nearest. In that state, with one unpaired electron and 76% of the atoms' spin on two O, one O atom nearby moves 1.4 Å, and then has 1 O at 1.38 Å.", "At a charge of 0 and −2 at least one starting structure didn't settle, or rearranged the whole cell, and is left out. It didn't settle on every site, so a lower one may have been missed. At a charge of −2 or above, the vacancy's holes can bond the anions around it in many ways. So further starting structures brought those anions together, or moved one towards the empty site. The most promising new structures, if any, were also relaxed in r²SCAN, and count where it finds them clearly lower. A still lower one isn't ruled out.", "The remaining notes are on the crystal's structure and ground state.", "Another structure of this formula, one from the Materials Project in space group Cmce, lies 20 meV per atom below the crystal."]}, "run_times": {"this_property": ["Our DFT code, r²SCAN single point (17 atoms, 49 k-points): 9 s on 4 vCPUs (AMD EPYC).", "Our DFT code, HSE06 single point with band energies (17 atoms, 25 k-points, bands at 1 k-point): 28 s on 16 vCPUs (AMD EPYC).", "Our DFT code, r²SCAN single point with band energies (17 atoms, 81 k-points, bands at 4 k-points): 13 s on 4 vCPUs (AMD EPYC).", "Our DFT code, r²SCAN DFPT Γ-point phonons, permittivity and Born charges with their ground state (17 atoms, 49 k-points, further k-points of its own for the field's response): 44 s on 16 vCPUs (AMD EPYC).", "pydefect, finite-size charge corrections, 55 runs: 2 to 12 s each on 4 vCPUs, summing to 3.5 min.", "Its runs, timed or not, include those on the perfect crystal, and any on an element, but not those behind its hull of competing phases."]}}